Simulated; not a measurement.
{"formula": "BaLaCo4As4", "space_group": "P4/mmm", "property": "relaxed structure and formation energy", "method": {"name": "r²SCAN", "program": "dft", "known_error": "On magnetic metals in our tests, it missed measured formation enthalpies by 0.08 eV per atom and volumes by 2% on average. Its competing phases and elements may have used any of our builds. Put on one zero, their energies agreed within 0.13 meV per atom in nine of ten, but about one magnetic run in fifty ended in another state."}, "notes": ["A learned potential took the relaxation's first steps, and DFT finished it. No distortion of lower symmetry was looked for, except any that an order of spins or orbitals brings, so the crystal may be unstable against one.", "The hull is built from a list of measured and predicted phases of these elements, in the same method. Most of those were relaxed by a learned potential and then loosely by DFT, which in a few left the potential's cell as it was.", "In our tests the cohesive energies of 22 transition metals missed by 0.4 eV per atom on average, and a compound carries its elements' errors in proportion.", "The states at the Fermi level are averaged over about 0.1 eV.", "A label such as As1 counts that element's sites, in the structure's order.", "Our list of phases has no other structure of this formula, so none was compared.", "r²SCAN puts the magnetic metals Cr, Fe and Co too low in energy beside many of their compounds, so one that has been made can seem unstable, most of all where that element is among its competing phases. In our tests, the formation energies of CoSb, Co₂P, Zr₂Co, HfCo₂, FeGe, FeSi and Cr₃Si lay about 0.1 to 0.2 eV per atom above measured ones, but those of Pt's alloys with Cr or Fe (CrPt₃, FePt, FePt₃ and Fe₃Pt) lay about as far below.", "r²SCAN can give a metal moments that are too large, or that the real one lacks, and can choose the wrong order."], "caution": "Some of these results are doubtful; see the notes after them.", "structure": {"cell": {"a": 4.05, "c": 11.341}, "sites": [["Ba", "1a", 0, 0, 0], ["La", "1d", 0.5, 0.5, 0.5], ["Co", "4i", 0, 0.5, 0.2693], ["As", "2g", 0, 0, 0.3682], ["As", "2h", 0.5, 0.5, 0.168]], "relaxed_in": "r²SCAN", "before_relaxation": {"source": "a calculated one, made by putting other elements into a structure from the Materials Project or the Crystallography Open Database and relaxing it with the learned potential PET-OMat", "space_group": "P4/mmm", "cell": {"a": 4.033, "c": 11.553}, "sites": [["Ba", "1a", 0, 0, 0], ["La", "1d", 0.5, 0.5, 0.5], ["Co", "4i", 0, 0.5, 0.2671], ["As", "2g", 0, 0, 0.3671], ["As", "2h", 0.5, 0.5, 0.1638]]}}, "values": {"formation_energy_eV_per_atom": -0.689, "energy_above_hull_meV_per_atom": 36, "cohesive_energy_eV_per_atom": 4.32, "band_gap_eV": 0.0, "states_at_fermi_level_per_eV_per_atom": 0.55, "unenhanced_sommerfeld_coefficient_mJ_per_K2_per_mol_of_atoms": 1.3, "density_g_per_cm3": 7.24, "volume_Å3_per_atom": 18.6, "magnetic_order": "antiferromagnetic", "kind_of_order_is_decided_in_this_method": false, "net_moment_μB_per_formula_unit": 0.0, "dimensions_of_bonding": 3, "is_polar": false, "nearest_neighbours_Å": {"Co–As": 2.31, "La–As": 3.23, "Ba–As": 3.44}, "neighbours": {"Ba": "8 As at 3.44 Å [BaAs₈ cube; 2 more As at 4.18 Å]", "La": "8 As at 3.23 Å and 8 Co at 3.31 Å [distorted LaAs₈ cube; 2 more As at 3.76 Å]", "Co": "4 As (2 at 2.31 and 2 at 2.33 Å), 4 Co at 2.86 Å and 2 La at 3.31 Å [CoAs₄ tetrahedron, angles 104 to 122°]", "As1": "4 Co at 2.31 Å and 4 La at 3.23 Å", "As2": "4 Co at 2.33 Å and 4 Ba at 3.44 Å"}, "shortest_distances_of_other_pairs_Å": {"Ba–Co": 3.66}, "lowest_mixture_of_other_formulas": [{"formula": "BaCo2As2", "space_group": "I4/mmm", "share_of_atoms": 0.5, "formation_energy_eV_per_atom": -0.632, "structure_is_from": "the Materials Project"}, {"formula": "LaAs", "space_group": "Fm-3m", "share_of_atoms": 0.2, "formation_energy_eV_per_atom": -1.838, "structure_is_from": "the Materials Project"}, {"formula": "CoAs2", "space_group": "P2_1/c", "share_of_atoms": 0.15, "formation_energy_eV_per_atom": -0.277, "structure_is_from": "the Materials Project"}, {"formula": "Co", "share_of_atoms": 0.15}], "energy_above_that_mixture_meV_per_atom": 36}, "notes_on_the_results": {"notes": ["Through its 8 As, Ba shares faces with 4 Ba, edges with 4 Ba and 8 Co, and corners with 16 Co. Through its 8 As, La shares faces with 4 La, edges with 4 La and 8 Co, and corners with 16 Co. Through its 4 As, Co shares edges with 2 Ba, 2 La and 4 Co, and corners with 4 Ba, 4 La and 4 Co (Co–As–Co 121 to 122°).", "The formation energy is relative to bcc Ba, double hcp La, ferromagnetic fcc Co (lower in r²SCAN than its usual form) and black As (not its usual form).", "The magnetic order is undecided, since the lowest states are too close to rank with confidence."]}, "run_times": {"relaxation_and_ground_state": ["r²SCAN single point, 6 runs (10 atoms): from 11 s (256 k-points, light settings) to 87 s (256 k-points, spin-polarised, light settings) on 4 vCPUs (AMD EPYC), summing to 3.3 min.", "r²SCAN single point, 13 runs (spin-polarised): from 7 s (20 atoms, 128 k-points, light settings) to 36 s (20 atoms, 288 k-points) on 16 vCPUs (AMD EPYC), summing to 4.1 min.", "r²SCAN relaxation, 5 runs (spin-polarised): from 23 s (10 atoms, 196 k-points, 8 steps) to 75 s (20 atoms, 243 k-points, 5 steps) on 16 vCPUs (AMD EPYC), summing to 3.7 min.", "r²SCAN single point, 2 runs (10 atoms, 256 k-points, spin-polarised, light settings): 63 to 75 s each on 4 vCPUs (AMD EPYC).", "r²SCAN single point with band energies (20 atoms, 288 k-points, bands at 70 k-points, spin-polarised): 48 s on 16 vCPUs (AMD EPYC).", "Together these used 2.7 vCPU-hours."]}}